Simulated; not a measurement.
{"formula": "Cs2HfF6", "space_group": "P-3m1", "property": "band gap", "method": {"name": "HSE06, without phonons or spin–orbit coupling, but for the values that name the coupling", "program": "dft"}, "notes": ["The change that spin–orbit coupling makes to the gap is from HSE06 made self-consistent with it.", "Coordinates of k are in the reciprocal axes of the conventional cell."], "caution": "The crystal's structure or ground state is in some doubt; see the notes after the results.", "values": {"band_gap_eV": 9.58, "gap_type": "direct", "valence_top_at": "Γ", "conduction_bottom_at": "Γ", "least_direct_gap_eV": 9.58, "band_gap_with_spin_orbit_eV": 9.53, "least_direct_gap_with_spin_orbit_eV": 9.53}, "structure": {"cell": {"a": 6.382, "c": 4.982}, "sites": [["Cs", "2d", "1/3", "2/3", 0.3033], ["Hf", "1a", 0, 0, 0], ["F", "6i", 0.1514, 0.8486, 0.7778]], "relaxed_in": "r²SCAN", "starting_structure": "a measured one from the Crystallography Open Database"}, "ground_state": {"method": "r²SCAN", "program": "dft", "energy_above_hull_meV_per_atom": 0, "band_gap_eV": 8.27, "band_gap_with_spin_orbit_eV": 8.21, "magnetic_order": "none"}, "notes_on_the_results": {"notes": ["The valence bands are as high at a point near k = (0.06, 0.06, 0), to within 0.01 eV.", "The remaining notes are on the crystal's structure and ground state.", "Learned potentials relaxed some other structures of this formula and put them higher, and DFT didn't calculate them, so one may still be lower."], "on_the_method": {"known_error": "In our tests on 19 halides to which it gave over 6 eV, HSE06 was 2 eV narrower than the measured gap on average."}}, "run_times": {"this_property": ["HSE06 single point with band energies, 2 runs (9 atoms, 36 k-points): 7 s (bands at 1 k-point) and 8 s (bands at 4 k-points) on 16 vCPUs (AMD EPYC).", "HSE06+SOC single point with band energies (9 atoms, 36 k-points, bands at 1 k-point): 42 s on 16 vCPUs (AMD EPYC 9R45).", "Together these used 15 vCPU-minutes."]}}